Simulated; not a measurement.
{"formula": "Na2TeO3", "space_group": "P2_1/c", "property": "electric field gradients and quadrupole couplings", "method": {"name": "r²SCAN", "program": "dft", "known_error": "In our tests on 74 crystals, 83 quadrupole couplings of various elements lay typically 10% from the measured ones, and within 25% four times in five, though small ones can be far off."}, "notes": ["The gradients are for atoms at rest. Vzz is the tensor's principal value of largest size. A coupling is the size of eQVzz/h, for the isotope's tabulated quadrupole moment Q (Stone, IAEA, INDC(NDS)-0833, 2021). A site's number counts its element's sites in the structure's order.", "Spin–orbit coupling is left out, which can move the gradients at and beside Te. In our tests it moved some heavy elements' by next to nothing, and Bi's in Bi₂Se₃ by over half.", "The remaining notes are on the crystal's structure and ground state.", "The gap in r²SCAN is typically 20 to 30% too narrow, by our tests."], "caution": "The crystal's structure or ground state is in some doubt; see the notes after the results.", "values": {"sites": {"Na1": {"Vzz_1e21_V_per_m2": -0.8, "asymmetry": 0.7, "Vzz_axis": "towards a neighbouring O", "isotope": "23Na", "quadrupole_coupling_size_MHz": 2.01, "highest_NQR_line_MHz": 1.08}, "Na2": {"Vzz_1e21_V_per_m2": -0.61, "asymmetry": 0.77, "Vzz_axis": "at 29° to its shortest bond (to O)", "isotope": "23Na", "quadrupole_coupling_size_MHz": 1.54, "highest_NQR_line_MHz": 0.845}, "Te": {"Vzz_1e21_V_per_m2": -44.7, "asymmetry": 0.04}, "O1": {"Vzz_1e21_V_per_m2": 10.6, "asymmetry": 0.05, "isotope": "17O", "quadrupole_coupling_size_MHz": 6.55, "highest_NQR_line_MHz": 1.96}, "O2": {"Vzz_1e21_V_per_m2": 10.4, "asymmetry": 0.13, "isotope": "17O", "quadrupole_coupling_size_MHz": 6.41, "highest_NQR_line_MHz": 1.92}, "O3": {"Vzz_1e21_V_per_m2": 10.1, "asymmetry": 0.12, "isotope": "17O", "quadrupole_coupling_size_MHz": 6.27, "highest_NQR_line_MHz": 1.88}}}, "structure": {"cell": {"a": 4.937, "b": 10.231, "c": 6.84, "beta": 91.95}, "sites": [["Na", "4e", 0.2435, 0.2468, 0.4051], ["Na", "4e", 0.2549, 0.5866, 0.8589], ["Te", "4e", 0.2387, 0.5825, 0.3327], ["O", "4e", 0.14, 0.0954, 0.1501], ["O", "4e", 0.2511, 0.0631, 0.6645], ["O", "4e", 0.2719, 0.7164, 0.145]], "relaxed_in": "r²SCAN", "starting_structure": "a measured one from the Crystallography Open Database"}, "ground_state": {"method": "r²SCAN", "program": "dft", "energy_above_hull_meV_per_atom": 0, "magnetic_order": "none"}, "notes_on_the_results": {"notes": ["The remaining notes are on the crystal's structure and ground state.", "Learned potentials relaxed some other structures of this formula and put them higher, and DFT didn't calculate them, so one may still be lower."]}, "run_times": {"this_property": ["r²SCAN single point with electric field gradients (24 atoms, 120 k-points): 10 s on 16 vCPUs (AMD EPYC)."]}}